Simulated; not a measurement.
{"formula": "RuAl14", "space_group": "P4_2/mnm", "property": "Bader charges", "method": {"name": "r²SCAN, with Bader's analysis of the density", "program": "our DFT code", "known_error": "In our tests on over 100 crystals, our DFT code's and VASP's mean charges of an element differed by 0.01 e in the median, and by about 0.3 e at most, in perchlorates, where our DFT code's match a calculation with all the electrons."}, "notes": ["Sites are numbered by element in the order of the structure's list, and are given only where an element's atoms differ by 0.05 e or more.", "A Bader charge is not an oxidation state: in a salt it's usually smaller, and in an alloy it also counts how the atoms share the space.", "Our own script averages the atoms' charges, and gives any maximum of the density on a bond between two like atoms of a non-metal or metalloid to those atoms.", "Electrons between the atoms, as in an electride, count as an atom's unless the density has a maximum there."], "values": {"mean_charges_e": {"Ru": -3.94, "Al": 0.28}, "charges_of_unlike_sites_e": {"Al1": 0.71, "Al2": 0.37, "Al3": -0.08, "Al4": 0.34}, "mean_basin_volumes_Å3": {"Ru": 31.2, "Al": 14.6}}, "structure": {"cell": {"a": 9.649, "c": 5.068}, "sites": [["Ru", "2a", 0, 0, 0], ["Al", "4f", 0.4039, 0.4039, 0], ["Al", "8i", 0.0693, 0.7391, 0], ["Al", "8i", 0.131, 0.4518, 0], ["Al", "8j", 0.1732, 0.1732, 0.2513]], "relaxed_in": "r²SCAN", "starting_structure": "a calculated one from the Open Quantum Materials Database"}, "ground_state": {"method": "r²SCAN", "program": "our DFT code", "energy_above_hull_meV_per_atom": 100, "magnetic_order": "none"}, "run_times": {"this_property": ["Our DFT code, r²SCAN single point with Bader charges (30 atoms, 180 k-points): 59 s on 16 vCPUs (AMD EPYC)."]}}